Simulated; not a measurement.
{"formula": "InTi4S8", "space_group": "F-43m", "property": "relaxed structure and formation energy", "method": {"name": "r²SCAN", "program": "dft", "known_error": "On compounds other than oxides and halides in our tests, it missed measured formation enthalpies by 0.06 eV per atom and volumes by 1.6% on average. Its competing phases and elements may have used any of our builds. Put on one zero, their energies agreed within 0.13 meV per atom in nine of ten, but about one magnetic run in fifty ended in another state."}, "notes": ["A learned potential took the relaxation's first steps, and DFT finished it. No distortion of lower symmetry was looked for, except any that an order of spins or orbitals brings, so the crystal may be unstable against one.", "The hull is built from a list of measured and predicted phases of these elements, in the same method. Most of those were relaxed by a learned potential and then loosely by DFT, which in a few left the potential's cell as it was.", "In our tests the cohesive energies of 22 transition metals missed by 0.4 eV per atom on average, and a compound carries its elements' errors in proportion.", "A label such as S1 counts that element's sites, in the structure's order.", "The formation energy is relative to tetragonal In, ω-Ti (lower in r²SCAN than its usual form) and orthorhombic S₈.", "r²SCAN can give a metal moments that are too large, or that the real one lacks, and can choose the wrong order."], "caution": "Some of these results are doubtful; see the notes after them.", "structure": {"cell": {"a": 10.185}, "sites": [["In", "4a", 0, 0, 0], ["Ti", "16e", 0.3887, 0.3887, 0.3887], ["S", "16e", 0.1387, 0.1387, 0.1387], ["S", "16e", 0.6223, 0.6223, 0.6223]], "relaxed_in": "r²SCAN", "before_relaxation": {"source": "a calculated one, made by putting other elements into a structure from the Materials Project or the Crystallography Open Database and relaxing it with the learned potential PET-OMat", "space_group": "F-43m", "cell": {"a": 10.226}, "sites": [["In", "4a", 0, 0, 0], ["Ti", "16e", 0.389, 0.389, 0.389], ["S", "16e", 0.1394, 0.1394, 0.1394], ["S", "16e", 0.6223, 0.6223, 0.6223]]}}, "values": {"formation_energy_eV_per_atom": -1.438, "energy_above_hull_meV_per_atom": 2, "cohesive_energy_eV_per_atom": 4.88, "band_gap_eV": 0.0, "states_at_fermi_level_per_eV_per_atom": 0.13, "unenhanced_sommerfeld_coefficient_mJ_per_K2_per_mol_of_atoms": 0.31, "density_g_per_cm3": 3.54, "volume_Å3_per_atom": 20.32, "magnetic_order": "antiferromagnetic", "kind_of_order_is_decided_in_this_method": true, "net_moment_μB_per_formula_unit": 0.0, "dimensions_of_bonding": 3, "is_polar": false, "nearest_neighbours_Å": {"Ti–S": 2.38, "In–S": 2.45}, "neighbours": {"In": "4 S at 2.45 Å [InS₄ tetrahedron]", "Ti": "6 S (3 at 2.38 and 3 at 2.58 Å) and 3 Ti at 3.21 Å [TiS₆ octahedron, angles 77 to 95°]", "S1": "1 In at 2.45 Å and 3 Ti at 2.58 Å", "S2": "3 Ti at 2.38 Å"}, "lowest_mixture_of_other_formulas": [{"formula": "Ti7S12", "space_group": "P-1", "share_of_atoms": 0.487, "formation_energy_eV_per_atom": -1.574, "structure_is_from": "the Materials Project"}, {"formula": "Ti2S3", "space_group": "Cc", "share_of_atoms": 0.321, "formation_energy_eV_per_atom": -1.641, "structure_is_by_analogy": true}, {"formula": "In2S3", "space_group": "I4_1/amd", "share_of_atoms": 0.192, "formation_energy_eV_per_atom": -0.767, "structure_is_from": "the Materials Project"}], "energy_above_that_mixture_meV_per_atom": 2}, "notes_on_the_results": {"notes": ["The states at the Fermi level are averaged over about 0.1 eV. Its bands overlap so little that this average may be what gives it most of them, so they and the Sommerfeld coefficient are only rough.", "Through its 4 S, In shares corners with 12 Ti. Through its 6 S, Ti shares edges with 6 Ti, and corners with 3 In.", "Another structure of this formula, one from Alexandria in space group R-3m, lies 11 meV per atom above the crystal.", "The relaxed crystal is itself among the listed phases, one built by analogy with a form of GaTi₄S₈.", "It has no gap, as the valence and conduction bands overlap, by at least 0.04 eV.", "Its bands, in r²SCAN, touch or overlap only slightly, and that functional can close a real gap."]}, "run_times": {"relaxation_and_ground_state": ["The learned potential PET-MAD, first guess at the structure, which DFT may not use (13 atoms): 11 s on 4 vCPUs (AMD EPYC).", "r²SCAN single point, 7 runs (13 atoms): from 7 s (5×5×5 k-mesh, light settings) to 23 s (5×5×5 k-mesh, spin-polarised, light settings) on 4 vCPUs (AMD EPYC), summing to 1.7 min.", "r²SCAN single point, 6 runs (spin-polarised): from 10 s (26 atoms, 64 k-points, light settings) to 32 s (26 atoms, 216 k-points) on 16 vCPUs (AMD EPYC), summing to 99 s.", "r²SCAN relaxation, 2 runs (spin-polarised): 13 s (13 atoms, 6×6×6 k-mesh, 5 steps) and 44 s (26 atoms, 72 k-points, 7 steps) on 16 vCPUs (AMD EPYC).", "r²SCAN single point with band energies, 2 runs (26 atoms, 216 k-points, spin-polarised): 32 s (bands at 12 k-points) and 66 s (bands at 66 k-points) on 16 vCPUs (AMD EPYC).", "Together these used 75 vCPU-minutes."]}}